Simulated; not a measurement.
{"formula": "Ba2GdO4", "space_group": "I4/mmm", "property": "magnetic moments under pressure", "method": {"name": "r²SCAN, from cells of slightly less and more volume with the shape and atoms relaxed, at 0 K", "program": "dft", "known_error": "In our tests of r²SCAN on three strongly magnetic metals, the net moment's fall with pressure was within 12% of the measured one in two of them, but three times too small in YFe₂, and in 29 crystals whose d ln m/d ln V was 1 or more, another meta-GGA found no magnetic order in half, and typically differed by a factor of two in the rest."}, "notes": ["The remaining notes are on the crystal's structure and ground state.", "Without a U, r²SCAN can turn an insulating oxide or halide with moments into a metal.", "r²SCAN can choose the wrong magnetic order in a metal."], "structure": {"cell": {"a": 4.391, "c": 13.448}, "sites": [["Ba", "4e", 0, 0, 0.3551], ["Gd", "2a", 0, 0, 0], ["O", "4c", 0, 0.5, 0], ["O", "4e", 0, 0, 0.1676]], "relaxed_in": "r²SCAN", "starting_structure": "a calculated one from the Alexandria database"}, "values": {"log_moment_slope_with_log_volume": 0.24, "hydrostatic_bulk_modulus_GPa": 86.7}, "ground_state": {"method": "r²SCAN", "program": "dft", "energy_above_hull_meV_per_atom": 86, "magnetic_order": "ferromagnetic"}, "notes_on_the_results": {"notes": ["With 2% less and more volume (steps of 0.02 in ln V), and the shape and atoms relaxed, in the same magnetic order, the pressure changes by +1.81 and −1.65 GPa, which is a bulk modulus of 86.7 GPa. Each 1% of volume changes a by 0.40% and c by 0.20%.", "The integral of the spin density's size, which is 1.11 μB per atom, changes by −0.49% when squeezed and by +0.49% when stretched, so d ln m/d ln V is 0.24. The net moment doesn't change."]}, "run_times": {"this_property": ["r²SCAN relaxation in a fixed cell, 7 runs (7 atoms, 800 k-points, spin-polarised): from 13 s (1 step) to 23 s (4 steps) on 16 vCPUs (AMD EPYC), summing to 2.2 min."]}}